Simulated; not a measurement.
{"formula": "PbGaNpCl6", "space_group": "P-31c", "property": "magnetic ground state among collinear orders", "method": {"name": "r²SCAN+U (U = 1 eV on Np)", "program": "dft", "known_error": "Our tests don't give its error for the magnetic order of a compound of Np or Pu, and it can choose the wrong order, or give one to a crystal that really has none."}, "notes": ["The moments are spins alone, and a site's is that within a sphere whose radius is about 0.4 of its atom's shortest bond.", "The values with spin–orbit coupling rest on a further run, with no atom moved and the spins started along c. All the others leave it out. A small change in an actinide's spin doesn't show that the coupling matters little.", "The moments on neptunium are the spins alone, without the orbital moment, which opposes the spin and is usually as large or larger. The real moments on neptunium, and their order, may be quite different, or they may vanish.", "With spin–orbit coupling a gap in r²SCAN+U is usually too narrow, so it needn't be nearer the real one than the gap without."], "caution": "Some of these results are doubtful; see the notes after them.", "structure": {"cell": {"a": 7.328, "c": 12.612}, "sites": [["Pb", "2c", "1/3", "2/3", 0.25], ["Ga", "2b", 0, 0, 0], ["Np", "2d", "2/3", "1/3", 0.25], ["Cl", "12i", 0.0148, 0.3618, 0.6269]], "relaxed_in": "r²SCAN+U (U = 1 eV on Np)", "starting_structure": "a calculated one from the Alexandria database"}, "values": {"magnetic_order": "ferromagnetic", "kind_of_order_is_decided_in_this_method": false, "net_moment_μB_per_formula_unit": 4.0, "magnetisation_T": 0.16, "site_moments_μB": {"Np": 3.71}, "with_spin_orbit": {"sizes_of_spin_moments_μB": {"Np": 3.57}, "net_spin_moment_μB_per_formula_unit": 3.88}, "without_it_on_the_same_k_points": {"sizes_of_spin_moments_μB": {"Np": 3.71}, "net_spin_moment_μB_per_formula_unit": 4.0}}, "ground_state": {"method": "r²SCAN+U", "program": "dft", "energy_above_hull_meV_per_atom": 106}, "notes_on_the_results": {"notes": ["The magnetic order is undecided, since the lowest states are too close to rank with confidence. One of them has opposed spins and no net moment, and the values are for another. The spins lie 7.3 Å or more apart and hardly couple, so they would be paramagnetic at all but the lowest temperatures.", "This is the lowest state found from six collinear starts. The gap depends on the order: in r²SCAN+U and on the same k-points, another state, with opposed spins and no net moment, has a gap that is 0.07 eV wider.", "The electrons with a U may settle in several states, and this is the lowest that a search found in this cell."]}}